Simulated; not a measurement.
{"formula": "WMoO6", "space_group": "P2_1/c", "property": "large polarons", "method": {"name": "r²SCAN, by Fröhlich's model and Feynman's solution of it, from the band masses, the Born charges and the vibrations at Γ", "program": "dft", "known_error": "In our tests on six simple semiconductors and halides, the electrons' coupling lay within 20% of the value that follows from measurements in five (listed by Devreese, arXiv:cond-mat/0004497) and was half of it in CuCl (whose measured phonon we took from memory), and holes, edges of d or f bands and compounds of Pb, Bi or Po weren't tested."}, "notes": ["The values leave out spin–orbit coupling."], "caution": "Some of these results are doubtful; see the notes after them.", "values": {"electron_frohlich_coupling": null, "electron_polaron_binding_meV": null, "electron_polaron_mass_m_e": null, "hole_frohlich_coupling": null, "hole_polaron_binding_meV": null, "hole_polaron_mass_m_e": null, "mean_longitudinal_polar_phonon_meV": null}, "structure": {"cell": {"a": 5.208, "b": 5.319, "c": 9.074, "beta": 125.02}, "sites": [["W", "2a", 0, 0, 0], ["Mo", "2d", 0.5, 0, 0.5], ["O", "4e", 0.1781, 0.2167, 0.4626], ["O", "4e", 0.2476, 0.7171, 0.4626], ["O", "4e", 0.3247, 0.0095, 0.2503]], "relaxed_in": "r²SCAN", "starting_structure": "a calculated one from the Materials Project"}, "ground_state": {"method": "r²SCAN", "program": "dft", "energy_above_hull_meV_per_atom": 75, "magnetic_order": "none"}, "notes_on_the_results": {"notes": ["A vibration at Γ is imaginary, at 355i cm⁻¹, so the crystal would distort. That vibration's kinetic energy is 73% O, 14% Mo and 13% W. The model can't be solved with that vibration. ε∞, which doesn't depend on the vibrations, is 9.73.", "The remaining notes are on the crystal's structure and ground state.", "Another structure of this formula, one from our own calculations in space group Pmn2_1, lies 72 meV per atom below the crystal.", "At its size, the gap in r²SCAN is typically 20 to 40% too narrow, by our tests, and can be under half the real one."]}, "run_times": {"this_property": ["r²SCAN DFPT Γ-point phonons, permittivity and Born charges with their ground state (16 atoms, 120 k-points, further k-points of its own for the field's response): 1.9 min on 16 vCPUs (AMD EPYC).", "r²SCAN single point with band energies, 6 runs (16 atoms, 120 k-points): from 5 s (bands at 35 k-points) to 13 s (bands at 105 k-points) on 16 vCPUs, summing to 51 s.", "r²SCAN single point with band energies, 3 runs (16 atoms, 120 k-points): from 13 s to 20 s (both of those: bands at 1 k-point) on 4 vCPUs (Intel Xeon), summing to 53 s.", "Together these used 47 vCPU-minutes."]}}